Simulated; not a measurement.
{"formula": "ScTi3Zn4", "space_group": "P4/mmm", "property": "a calculation that gave no result", "of": {"calculation": "magnetocrystalline anisotropy", "settings": {"functional": "r2SCAN", "self-consistent": false}}, "method": {"name": "magnetocrystalline anisotropy, for the crystal as relaxed in r²SCAN", "program": "dft"}, "notes": ["The remaining notes are on the crystal's structure and ground state.", "r²SCAN can give a metal moments that are too large, or that the real one lacks, and can choose the wrong order."], "caution": "The crystal's structure or ground state is in some doubt; see the notes after the results.", "structure": {"cell": {"a": 4.528, "c": 6.316}, "sites": [["Sc", "1a", 0, 0, 0], ["Ti", "1b", 0, 0, 0.5], ["Ti", "1c", 0.5, 0.5, 0], ["Ti", "1d", 0.5, 0.5, 0.5], ["Zn", "4i", 0, 0.5, 0.2602]], "relaxed_in": "r²SCAN", "starting_structure": "a calculated one from the Alexandria database"}, "ground_state": {"method": "r²SCAN", "program": "dft", "energy_above_hull_meV_per_atom": 37, "magnetic_order": "antiferromagnetic"}, "notes_on_the_results": {"notes": ["The anisotropy is not settled, since the spins' response to spin–orbit coupling could not be solved.", "The remaining notes are on the crystal's structure and ground state.", "In its magnetic order, a distortion strains the crystal by up to 1.6%, which is averaged out in the structure that is given."]}, "run_times": {"this_calculation": ["r²SCAN single point with force-theorem magnetic anisotropy, stopped by an error (16 atoms, 192 k-points, spin-polarised): 62 s on 16 vCPUs (AMD EPYC)."]}}